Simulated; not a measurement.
{"formula": "Sr7Pt3", "space_group": "Pnma", "property": "orbital make-up of the electronic states", "method": {"name": "r²SCAN, with Löwdin's projections of the states", "program": "our DFT code", "known_error": "In our tests on 61 crystals, our DFT code and VASP agreed within 0.05 eV on a centre and 1 point on a share nine times in ten, but another choice of orbitals often changes a share by 10 to 60% of itself, and typically moves a centre by 0.1 eV, or by 0.3 for an early metal's d and 0.7 for a metal's p."}, "notes": ["Our DFT code projects the states on free atoms' orbitals, made orthogonal by Löwdin's method, and our own script averages over energy, so counts and shares are approximate.", "A shell's centre is the mean energy of the middle 80% of its filled states, over all its element's atoms, and its marks are the means around their 10% and 90% points. Its count includes its share of the bonds, so a formally empty shell has one too.", "Energies are from the Fermi level, and states are counted down to −12 eV. A shell may have gaps between its marks, so its centre is a mean and needn't be a level. Weight in a distant band can pull a mark far out, and the centre too.", "Densities of states are of both spins, and are converged to about 5%, except beside narrow peaks and in dips. Those at the Fermi level are averaged over about 0.1 eV, so beside a steep edge they take in its tail.", "The rest of the states lies in shells that aren't named, such as most elements' outer s, or in no orbital, as between the atoms. Most metals' empty p shells aren't projected on, so their neighbours' counts and shares take in part of that weight.", "The empty d shell of Sr is projected on for the shares, and not for the counts.", "The d shell of Sr is wide enough to take in part of the neighbours' states, so its weight at the Fermi level can be too high.", "These states are calculated without spin–orbit coupling, which would split Pt 5d."], "structure": {"cell": {"a": 7.981, "b": 24.361, "c": 7.176}, "sites": [["Sr", "4c", 0.1762, 0.25, 0.1497], ["Sr", "8d", 0.0447, 0.618, 0.6572], ["Sr", "8d", 0.1665, 0.5229, 0.1776], ["Sr", "8d", 0.1809, 0.6743, 0.1876], ["Pt", "4c", 0.02, 0.25, 0.5335], ["Pt", "8d", 0.1225, 0.0947, 0.9643]], "relaxed_in": "r²SCAN", "starting_structure": "a measured one from the Crystallography Open Database"}, "values": {"filled_shells": {"Pt 5d": {"electrons_per_atom": 9.6, "centre_eV": -2.87, "lower_mark_eV": -3.1, "upper_mark_eV": -2.7}}, "states_at_the_fermi_level_per_eV_per_atom": 0.48, "mean_states_per_eV_per_atom_in_ranges_from_the_fermi_level": {"−1.5 to 0 eV": 0.49, "−0.3 to 0 eV": 0.36, "0 to 0.3 eV": 0.55, "0 to 1.5 eV": 0.92}, "shares_at_the_fermi_level_percent": {"Sr 4d": 65, "Pt 5d": 5, "the rest": 30}, "states_at_the_fermi_level_per_eV_per_atom_of_its_element": {"Sr 4d": 0.44, "Pt 5d": 0.078}}, "ground_state": {"method": "r²SCAN", "program": "our DFT code", "energy_above_hull_meV_per_atom": 0, "magnetic_order": "none"}, "notes_on_the_results": {"notes": ["Within 1.5 eV of the Fermi level the density of states, per eV and atom and averaged over about 0.1 eV, is highest (1.42) at +0.85 eV. It stays above half of that from +0.28 to +1.28 eV. Within 1.5 eV of the Fermi level it is lowest (0.28) at −0.25 eV."]}, "run_times": {"this_property": ["Our DFT code, r²SCAN single point with density of states, 2 runs (40 atoms, 75 k-points, 243-point k-mesh for the density of states): 6.7 to 7.0 min each on 16 vCPUs (AMD EPYC).", "Of these, the runs added for the analysis of the shells (methods run: r²SCAN) used 1.9 vCPU-hours.", "Of these, the runs added for the analysis of the Fermi level (methods run: r²SCAN) used 1.8 vCPU-hours.", "A calculation may also rest on runs that weren't added for it."]}}